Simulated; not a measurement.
{"formula": "HfTiN", "space_group": "Cmmm", "property": "orbital make-up of the electronic states", "method": {"name": "r²SCAN, with Löwdin's projections of the states", "program": "our DFT code", "known_error": "In our tests on 61 crystals, our DFT code and VASP agreed within 0.05 eV on a centre and 1 point on a share nine times in ten, but another choice of orbitals often changes a share by 10 to 60% of itself, and typically moves a centre by 0.1 eV, or by 0.3 for an early metal's d and 0.7 for a metal's p."}, "notes": ["Our DFT code projects the states on free atoms' orbitals, made orthogonal by Löwdin's method, and our own script averages over energy, so counts and shares are approximate.", "A shell's centre is the mean energy of the middle 80% of its filled states, over all its element's atoms, and its marks are the means around their 10% and 90% points. Its count includes its share of the bonds, so a formally empty shell has one too.", "What a shell has below the lowest energy that is counted, as in the 2s bands of N, O and F, is left out, so its count can be short.", "Energies are from the Fermi level, and states are counted down to −12 eV. A shell may have gaps between its marks, so its centre is a mean and needn't be a level. Weight in a distant band can pull a mark far out, and the centre too.", "Densities of states are of both spins, and are converged to about 5%, except beside narrow peaks and in dips. Those at the Fermi level are averaged over about 0.1 eV, so beside a steep edge they take in its tail.", "The rest of the states lies in shells that aren't named, such as most elements' outer s, or in no orbital, as between the atoms. Most metals' empty p shells aren't projected on, so their neighbours' counts and shares take in part of that weight.", "These states are calculated without spin–orbit coupling, which would split Hf 5d."], "structure": {"cell": {"a": 7.005, "b": 7.522, "c": 3.144}, "sites": [["Hf", "4i", 0, 0.2916, 0], ["Ti", "4h", 0.1986, 0, 0.5], ["N", "2a", 0, 0, 0], ["N", "2c", 0.5, 0, 0.5]], "relaxed_in": "r²SCAN", "starting_structure": "a calculated one from the Open Quantum Materials Database"}, "values": {"filled_shells": {"Hf 5d": {"electrons_per_atom": 2.8, "centre_eV": -2.47, "lower_mark_eV": -6.1, "upper_mark_eV": -0.5}, "Ti 3d": {"electrons_per_atom": 2.7, "centre_eV": -2.01, "lower_mark_eV": -5.7, "upper_mark_eV": -0.4}, "N 2p": {"electrons_per_atom": 4.1, "centre_eV": -5.33, "lower_mark_eV": -6.6, "upper_mark_eV": -3.9}}, "states_at_the_fermi_level_per_eV_per_atom": 0.42, "mean_states_per_eV_per_atom_in_ranges_from_the_fermi_level": {"−1.5 to 0 eV": 0.67, "−0.3 to 0 eV": 0.44, "0 to 0.3 eV": 0.41, "0 to 1.5 eV": 0.61}, "shares_at_the_fermi_level_percent": {"Ti 3d": 50, "Hf 5d": 37, "N 2p": 6, "the rest": 7}, "states_at_the_fermi_level_per_eV_per_atom_of_its_element": {"Hf 5d": 0.46, "Ti 3d": 0.64, "N 2p": 0.072}}, "ground_state": {"method": "r²SCAN", "program": "our DFT code", "energy_above_hull_meV_per_atom": 19, "magnetic_order": "none"}, "notes_on_the_results": {"notes": ["Within 1.5 eV of the Fermi level the density of states, per eV and atom and averaged over about 0.1 eV, is highest (1.26) at −1.25 eV. It stays above half of that from −1.43 to −0.93 eV. Within 1.5 eV of the Fermi level it is lowest (0.40) at +0.30 eV."]}, "run_times": {"this_property": ["Our DFT code, r²SCAN single point with density of states (6 atoms, 539 k-points, 3,549-point k-mesh for the density of states): 13 s on 16 vCPUs (AMD EPYC)."]}}